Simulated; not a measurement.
{"formula": "Ta3Mo2Pt", "space_group": "P4/mmm", "property": "Bader charges", "method": {"name": "r²SCAN, with Bader's analysis of the density", "program": "our DFT code", "known_error": "In our tests on over 100 crystals, our DFT code's and VASP's mean charges of an element differed by 0.01 e in the median, and by about 0.3 e at most, in perchlorates, where our DFT code's match a calculation with all the electrons."}, "notes": ["Sites are numbered by element in the order of the structure's list, and are given only where an element's atoms differ by 0.05 e or more.", "A Bader charge is not an oxidation state: in a salt it's usually smaller, and in an alloy it also counts how the atoms share the space.", "Our own script averages the atoms' charges, and gives any maximum of the density on a bond between two like atoms of a non-metal or metalloid to those atoms.", "Electrons between the atoms, as in an electride, count as an atom's unless the density has a maximum there.", "The values leave out spin–orbit coupling."], "structure": {"cell": {"a": 3.251, "c": 9.472}, "sites": [["Ta", "1a", 0, 0, 0], ["Ta", "2g", 0, 0, 0.3271], ["Mo", "2h", 0.5, 0.5, 0.1713], ["Pt", "1d", 0.5, 0.5, 0.5]], "relaxed_in": "r²SCAN", "starting_structure": "a calculated one from the Alexandria database"}, "values": {"mean_charges_e": {"Ta": 0.87, "Mo": -0.54, "Pt": -1.53}, "charges_of_unlike_sites_e": {"Ta1": 0.65, "Ta2": 0.98}, "mean_basin_volumes_Å3": {"Ta": 14.8, "Mo": 17.4, "Pt": 20.9}}, "ground_state": {"method": "r²SCAN", "program": "our DFT code", "energy_above_hull_meV_per_atom": 45, "magnetic_order": "none"}, "run_times": {"this_property": ["Our DFT code, r²SCAN single point with Bader charges (6 atoms, 864 k-points): 34 s on 4 vCPUs (Intel Xeon)."]}}